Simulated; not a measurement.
{"formula": "Ca6N3ICl2", "space_group": "P-3m1", "property": "Bader charges", "method": {"name": "r²SCAN, with Bader's analysis of the density", "program": "our DFT code", "known_error": "In our tests on over 100 crystals, our DFT code's and VASP's mean charges of an element differed by 0.01 e in the median, and by about 0.3 e at most, in perchlorates, where our DFT code's match a calculation with all the electrons."}, "notes": ["A Bader charge is not an oxidation state: in a salt it's usually smaller, and in an alloy it also counts how the atoms share the space.", "Our own script averages the atoms' charges, and gives any maximum of the density on a bond between two like atoms of a non-metal or metalloid to those atoms.", "The values leave out spin–orbit coupling.", "The remaining notes are on the crystal's structure and ground state.", "The gap in r²SCAN is typically 20 to 30% too narrow, by our tests.", "With spin–orbit coupling a gap in r²SCAN is usually too narrow, so it needn't be nearer the real one than the gap without."], "structure": {"cell": {"a": 3.705, "c": 20.395}, "sites": [["Ca", "2c", 0, 0, 0.2603], ["Ca", "2d", "1/3", "2/3", 0.0594], ["Ca", "2d", "1/3", "2/3", 0.6209], ["N", "1a", 0, 0, 0], ["N", "2d", "1/3", "2/3", 0.3197], ["I", "1b", 0, 0, 0.5], ["Cl", "2d", "1/3", "2/3", 0.8401]], "relaxed_in": "r²SCAN", "starting_structure": "a calculated one, made by putting other elements into a structure from the Materials Project or the Crystallography Open Database and relaxing it with the learned potential PET-OMat"}, "values": {"mean_charges_e": {"Ca": 1.45, "N": -2.04, "I": -0.82, "Cl": -0.87}, "mean_basin_volumes_Å3": {"Ca": 13.3, "N": 21.8, "I": 38.6, "Cl": 29.3}}, "ground_state": {"method": "r²SCAN", "program": "our DFT code", "energy_above_hull_meV_per_atom": 9, "magnetic_order": "none"}, "run_times": {"this_property": ["Our DFT code, r²SCAN single point with Bader charges (12 atoms, 200 k-points): 26 s on 4 vCPUs (Intel Xeon)."]}}